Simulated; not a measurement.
{"formula": "Na2Ga2GeSe6", "space_group": "Fdd2", "property": "surface energy and band edges", "of": {"face": "(1 3 1)", "terminations": ["NaSe, with GeSe at 0.27 Å beneath it as cut", "Se, with Ge at 0.78 Å beneath it as cut"]}, "method": {"name": "r²SCAN+rVV10 on a slab", "program": "dft"}, "notes": ["The cut parts a slightly buckled plane of atoms, and a face that ends in the whole plane can have very different values.", "The slab's two sides differ, so its energy and stress are their means, and any pair of numbers is in the order of the terminations.", "The slab is bare and stoichiometric. A learned potential (PET-OMat) chose its cut and starting positions, from which r²SCAN+rVV10 relaxed it, with its middle held.", "The remaining notes are on the crystal's structure and ground state.", "The gap in r²SCAN+rVV10 is typically 20 to 30% too narrow, by our tests."], "caution": "Some of these results are doubtful; see the notes after them.", "values": {"mean_surface_energy_J_per_m2": null, "ionisation_energy_eV": null, "electron_affinity_eV": null}, "structure": {"cell": {"a": 13.199, "b": 23.62, "c": 7.531}, "sites": [["Na", "16b", 0.084, 0.2042, 0], ["Ga", "16b", 0.1112, 0.1164, 0.538], ["Ge", "8a", 0, 0, 0.2481], ["Se", "16b", 0.0459, 0.4223, 0.5705], ["Se", "16b", 0.0621, 0.3594, 0.0773], ["Se", "16b", 0.1078, 0.2716, 0.6759]], "relaxed_in": "r²SCAN+rVV10", "starting_structure": "a calculated one from the Materials Cloud three-dimensional crystals database, as copied in the data set Massive Atomic Diversity", "slab": {"atoms": 88, "thickness_A": 20.1, "surface_cell": {"a": 7.6, "b": 15.48, "gamma": 97.4}}}, "ground_state": {"method": "r²SCAN+rVV10", "program": "dft", "energy_above_hull_meV_per_atom": 0, "magnetic_order": "none"}, "notes_on_the_results": {"notes": ["More than 3.5 Å below the face, neighbouring atoms move 0.7 Å against each other as the slab relaxes, so it may no longer be a piece of this crystal. So its figures are unreliable, and none is given as a value.", "The cut breaks 6.9 Na–Se (2.91 to 3.72 Å), 1.7 Ga–Se (2.41 to 2.44 Å) and 1.7 Ge–Se (2.35 to 2.36 Å) bonds per nm², for the two new faces together."], "on_the_method": {"known_error": "None applies, since it gives no value."}}, "run_times": {"this_property": ["The learned potential PET-OMat, first guess at the structure, which DFT may not use (22 atoms): 8 s on 4 vCPUs (AMD EPYC).", "The learned potential PET-OMat, screening and relaxations of candidate slabs, 6 runs: from 69 s (at most 128 atoms, 1 face) to 7.4 min (at most 128 atoms, 13 faces) on 16 vCPUs, summing to 17 min.", "r²SCAN+rVV10 single point, 37 runs: from 20 s (22 atoms, 24 k-points) to 17 min (132 atoms, 20 k-points, cell with vacuum) on 16 vCPUs, summing to 2.4 h.", "r²SCAN+rVV10 single point, 4 runs (22 atoms): from 45 s (24 k-points) to 91 s (30 k-points) on 4 vCPUs (Intel Xeon), summing to 4.4 min.", "r²SCAN+rVV10 relaxation in a fixed cell, 8 runs (6 k-points, cell with vacuum): from 81 s (44 atoms, 8 steps) to 5.4 min (88 atoms, 8 steps) on 16 vCPUs (Intel Xeon), summing to 25 min.", "r²SCAN+rVV10 single point with band energies, 3 runs (6 k-points, bands at 17 k-points, cell with vacuum): from 2.9 min (66 atoms) to 7.9 min (88 atoms) on 16 vCPUs (Intel Xeon), summing to 16 min.", "r²SCAN+rVV10 single point with band energies, 2 runs (22 atoms, bands at 1 k-point): 35 s (12 k-points) and 38 s (15 k-points) on 4 vCPUs (Intel Xeon).", "HSE06 single point with band energies (22 atoms, 15 k-points, bands at 1 k-point): 60 s on 16 vCPUs (Intel Xeon).", "HSE06 single point (44 atoms, 2 k-points, cell with vacuum): 97 s on 16 vCPUs (Intel Xeon).", "Together these used 55 vCPU-hours.", "These runs were for 10 cuts of its faces together."]}}